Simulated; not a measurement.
{"series": "ZrO2 with n Si on cation sites and n Ce on cation sites, in a cell of 32 formula units, stress-free", "what_changes": "the number n", "about": "These values are gathered from the members' own records, and the series may have further members that aren't given here. A pair of members is compared in the methods that have both. The methods disagree on it if two put it in opposite orders, each by more than any stated margin, and it's otherwise too close to tell if one is within that margin. Signs are counted likewise. A percentage is null where the mean size is within the margin. Agreement between methods doesn't show that they're right.", "quantities": [{"quantity": "the monoclinic (P2₁/c) phase's energy over the polar phase's, in meV per formula unit", "methods_and_checks": ["DFT, from structures that the learned potential PET-MAD proposed. Each semilocal functional has its own relaxations, and any other method is a single point on those of r²SCAN+rVV10. The nearest checks against measurements follow, for r²SCAN+rVV10. The tetragonal phase's energy over the monoclinic's at 0 K, against the heats of that change in hot HfO2 and ZrO2: 28% too high on 2 values (mark 30%); the change is 98% off. This missed our marks. Whether the dopants with which one lab found a high remanent polarisation (Y, La, Sr, Ba, Nd, Sm and Er) favour polar over monoclinic HfO2, at 6.25%, more than those with a low one (Al, Ga, In, Mg, Co and Ni): 42 of 42 pairs go the right way. This met our marks. The order within either group wasn't tested. Which way HfO2's phases move with more Y, Sr, Ba, Mg or Ce, against experiment: 5 of 6 go the right way. This met our marks. The wrong one is Mg's."], "members": [{"member": "n = 0 (Zr32O64)", "r²SCAN+rVV10": -34.2, "r²SCAN": -50.4, "PBEsol": -52.7, "LDA": -39.5, "HSE06": -62.7, "RPA@r²SCAN": -39.3}, {"member": "n = 1 (Zr30SiCeO64)", "r²SCAN+rVV10": -28.9, "r²SCAN": -46.9, "PBEsol": -43.0, "LDA": -27.6, "HSE06": -62.3}, {"member": "n = 2 (Zr28Si2Ce2O64)", "note": "The polar phase isn't kept in r²SCAN. Its own record lists a doubt. The cell that is listed as the monoclinic phase is strongly distorted, and lies 35% of the way to the tetragonal phase.", "PBEsol": -55.9, "LDA": -39.2, "HSE06": -76.8}]}, {"quantity": "the tetragonal (P4₂/nmc) phase's energy over the polar phase's, in meV per formula unit", "methods_and_checks": ["DFT, from structures that the learned potential PET-MAD proposed. Each semilocal functional has its own relaxations, and any other method is a single point on those of r²SCAN+rVV10. The nearest checks against measurements follow, for r²SCAN+rVV10. The tetragonal phase's energy over the monoclinic's at 0 K, against the heats of that change in hot HfO2 and ZrO2: 28% too high on 2 values (mark 30%); the change is 98% off. This missed our marks. Whether the dopants with which one lab found a high remanent polarisation (Y, La, Sr, Ba, Nd, Sm and Er) favour polar over monoclinic HfO2, at 6.25%, more than those with a low one (Al, Ga, In, Mg, Co and Ni): 42 of 42 pairs go the right way. This met our marks. The order within either group wasn't tested. Which way HfO2's phases move with more Y, Sr, Ba, Mg or Ce, against experiment: 5 of 6 go the right way. This met our marks. The wrong one is Mg's."], "members": [{"member": "n = 0 (Zr32O64)", "r²SCAN+rVV10": 26.8, "r²SCAN": 30.4, "PBEsol": 26.0, "LDA": 10.1, "HSE06": 31.7, "RPA@r²SCAN": 24.3}, {"member": "n = 1 (Zr30SiCeO64)", "r²SCAN+rVV10": -29.8, "r²SCAN": -24.6, "PBEsol": -23.3, "LDA": -43.6, "HSE06": -22.3}, {"member": "n = 2 (Zr28Si2Ce2O64)", "note": "The polar phase isn't kept in r²SCAN.", "r²SCAN+rVV10": -97.7, "PBEsol": -90.9, "LDA": -109.5, "HSE06": -94.0}], "agreement": {"margin": 2.0, "all methods": {"on_each_member's_sign": {"agree": 3, "disagree": 0}, "on_each_pair's_order": {"agree": 3, "disagree": 0}}, "PBEsol against r²SCAN+rVV10": {"on_each_member's_sign": {"agree": 3, "disagree": 0}, "on_each_pair's_order": {"agree": 3, "disagree": 0}, "mean_difference": 4.17, "mean_absolute_difference_as_percent_of_the_mean_size": 9.1, "mean_absolute_difference_in_changes_between_members_as_percent_of_their_mean_size": 6.1}, "LDA against r²SCAN+rVV10": {"on_each_member's_sign": {"agree": 3, "disagree": 0}, "on_each_pair's_order": {"agree": 3, "disagree": 0}, "mean_difference": -14.1, "mean_absolute_difference_as_percent_of_the_mean_size": 27.4, "mean_absolute_difference_in_changes_between_members_as_percent_of_their_mean_size": 3.9}, "HSE06 against r²SCAN+rVV10": {"on_each_member's_sign": {"agree": 3, "disagree": 0}, "on_each_pair's_order": {"agree": 3, "disagree": 0}, "mean_difference": 5.37, "mean_absolute_difference_as_percent_of_the_mean_size": 10.4, "mean_absolute_difference_in_changes_between_members_as_percent_of_their_mean_size": 3.1}, "r²SCAN against r²SCAN+rVV10": {"on_each_member's_sign": {"agree": 2, "disagree": 0}, "on_each_pair's_order": {"agree": 1, "disagree": 0}, "mean_difference": 4.4, "mean_absolute_difference_as_percent_of_the_mean_size": 15.5, "mean_absolute_difference_in_changes_between_members_as_percent_of_their_mean_size": 2.8}}}, {"quantity": "the polar phase's gap, in eV", "methods_and_checks": ["DFT, from structures that the learned potential PET-MAD proposed. Each semilocal functional has its own relaxations, and any other method is a single point on those of r²SCAN+rVV10. The gap counts a defect's level. The nearest checks against measurements follow. The HSE06 gap, against a film of Hf0.5Zr0.5O2: 6% too high on 1 value (mark 10%). This met our marks."], "members": [{"member": "n = 0 (Zr32O64)", "r²SCAN+rVV10": 4.4, "r²SCAN": 4.4, "PBEsol": 3.87, "LDA": 3.9, "HSE06": 5.52, "G₀W₀@r²SCAN": 5.76}, {"member": "n = 1 (Zr30SiCeO64)", "r²SCAN+rVV10": 2.32, "r²SCAN": 2.36, "PBEsol": 2.03, "LDA": 2.08, "HSE06": 3.96}, {"member": "n = 2 (Zr28Si2Ce2O64)", "note": "The polar phase isn't kept in r²SCAN.", "r²SCAN+rVV10": 2.26, "PBEsol": 1.98, "LDA": 2.03, "HSE06": 3.91}], "agreement": {"margin": 0.03, "all methods": {"on_each_member's_sign": {"agree": 3, "disagree": 0}, "on_each_pair's_order": {"agree": 3, "disagree": 0}}, "PBEsol against r²SCAN+rVV10": {"on_each_member's_sign": {"agree": 3, "disagree": 0}, "on_each_pair's_order": {"agree": 3, "disagree": 0}, "mean_difference": -0.367, "mean_absolute_difference_as_percent_of_the_mean_size": 12.2, "mean_absolute_difference_in_changes_between_members_as_percent_of_their_mean_size": 11.7}, "LDA against r²SCAN+rVV10": {"on_each_member's_sign": {"agree": 3, "disagree": 0}, "on_each_pair's_order": {"agree": 3, "disagree": 0}, "mean_difference": -0.323, "mean_absolute_difference_as_percent_of_the_mean_size": 10.8, "mean_absolute_difference_in_changes_between_members_as_percent_of_their_mean_size": 12.6}, "HSE06 against r²SCAN+rVV10": {"on_each_member's_sign": {"agree": 3, "disagree": 0}, "on_each_pair's_order": {"agree": 3, "disagree": 0}, "mean_difference": 1.47, "mean_absolute_difference_as_percent_of_the_mean_size": 49.1, "mean_absolute_difference_in_changes_between_members_as_percent_of_their_mean_size": 24.8}, "r²SCAN against r²SCAN+rVV10": {"on_each_member's_sign": {"agree": 2, "disagree": 0}, "on_each_pair's_order": {"agree": 1, "disagree": 0}, "mean_difference": 0.02, "mean_absolute_difference_as_percent_of_the_mean_size": 0.6, "mean_absolute_difference_in_changes_between_members_as_percent_of_their_mean_size": 1.9}}}, {"quantity": "the barrier to uniform reversal by the tetragonal structure, in meV per formula unit", "methods_and_checks": ["DFT, from structures that the learned potential PET-MAD proposed. Each semilocal functional has its own relaxations, and any other method is a single point on those of r²SCAN+rVV10. A barrier is its top over the starting state, so it leaves out the larger climb from any lower structure on the way. Barriers have no measured values. The nearest checks against measurements follow, for r²SCAN+rVV10. The steepest slope of a uniform reversal's energy against its polarisation, on the route where it's least, against the coercive fields along c of (111) HfO2 films with Ce, Y or Zr: 7.7 times as large on 5 values (mark 50%). This missed our marks. Films switch by nuclei and moving walls."], "members": [{"member": "n = 0 (Zr32O64)", "r²SCAN+rVV10": 42.2, "r²SCAN": 40.8, "PBEsol": 41.5, "LDA": 39.0, "HSE06": 41.1, "RPA@r²SCAN": 45.6}, {"member": "n = 1 (Zr30SiCeO64)", "note": "Its own record lists a doubt. In LDA, the reversed state of the route by the tetragonal structure relaxed to a structure nearer to the tetragonal phase. In r²SCAN+rVV10 the band by the tetragonal structure passes through a structure 19 meV per formula unit below both polar states. The barrier that is given counts from the start, and the climb out of that structure is larger. The free path reaches the same state as the route by the tetragonal structure over a lower top whose rows are also in step, so that band's barrier may be only an upper bound. The rest of the free path needn't be uniform, though.", "r²SCAN": 4.3, "PBEsol": 12.0, "HSE06": 4.7}, {"member": "n = 2 (Zr28Si2Ce2O64)", "note": "No value, as the reversed state relaxed to a structure nearer to the tetragonal phase."}]}, {"quantity": "the barrier to uniform reversal across the cation planes, in meV per formula unit", "methods_and_checks": ["DFT, from structures that the learned potential PET-MAD proposed. Each semilocal functional has its own relaxations, and any other method is a single point on those of r²SCAN+rVV10. A barrier is its top over the starting state, so it leaves out the larger climb from any lower structure on the way. Barriers have no measured values. The nearest checks against measurements follow, for r²SCAN+rVV10. The steepest slope of a uniform reversal's energy against its polarisation, on the route where it's least, against the coercive fields along c of (111) HfO2 films with Ce, Y or Zr: 7.7 times as large on 5 values (mark 50%). This missed our marks. Films switch by nuclei and moving walls."], "members": [{"member": "n = 0 (Zr32O64)", "r²SCAN+rVV10": 129.1, "r²SCAN": 142.4, "PBEsol": 134.8, "LDA": 130.7, "HSE06": 163.8, "RPA@r²SCAN": 144.0}, {"member": "n = 1 (Zr30SiCeO64)", "r²SCAN+rVV10": 138.0, "r²SCAN": 148.6, "PBEsol": 143.8, "LDA": 136.5, "HSE06": 169.0}, {"member": "n = 2 (Zr28Si2Ce2O64)", "note": "No value, as the reversed state relaxed to a structure nearer to the tetragonal phase."}], "agreement": {"margin": 2.0, "all methods": {"on_each_member's_sign": {"agree": 2, "disagree": 0}, "on_each_pair's_order": {"agree": 1, "disagree": 0}}, "r²SCAN against r²SCAN+rVV10": {"on_each_member's_sign": {"agree": 2, "disagree": 0}, "on_each_pair's_order": {"agree": 1, "disagree": 0}, "mean_difference": 12.0, "mean_absolute_difference_as_percent_of_the_mean_size": 8.9, "mean_absolute_difference_in_changes_between_members_as_percent_of_their_mean_size": 30.3}, "PBEsol against r²SCAN+rVV10": {"on_each_member's_sign": {"agree": 2, "disagree": 0}, "on_each_pair's_order": {"agree": 1, "disagree": 0}, "mean_difference": 5.75, "mean_absolute_difference_as_percent_of_the_mean_size": 4.3, "mean_absolute_difference_in_changes_between_members_as_percent_of_their_mean_size": 1.1}, "LDA against r²SCAN+rVV10": {"on_each_member's_sign": {"agree": 2, "disagree": 0}, "on_each_pair's_order": {"agree": 1, "disagree": 0}, "mean_difference": 0.05, "mean_absolute_difference_as_percent_of_the_mean_size": 1.2, "mean_absolute_difference_in_changes_between_members_as_percent_of_their_mean_size": 34.8}, "HSE06 against r²SCAN+rVV10": {"on_each_member's_sign": {"agree": 2, "disagree": 0}, "on_each_pair's_order": {"agree": 1, "disagree": 0}, "mean_difference": 32.9, "mean_absolute_difference_as_percent_of_the_mean_size": 24.6, "mean_absolute_difference_in_changes_between_members_as_percent_of_their_mean_size": 41.6}}}, {"quantity": "the barrier on the lowest free path found, in meV per formula unit", "methods_and_checks": ["DFT, from structures that the learned potential PET-MAD proposed. Each semilocal functional has its own relaxations, and any other method is a single point on those of r²SCAN+rVV10. A barrier is its top over the starting state, so it leaves out the larger climb from any lower structure on the way. On a free path the rows of atoms needn't reverse in step, so its barrier depends on the cell's size. The main method is r²SCAN+rVV10. The other methods have only the saddle that is highest in the main one. Barriers have no measured values. The nearest checks against measurements follow, for r²SCAN+rVV10. The steepest slope of a uniform reversal's energy against its polarisation, on the route where it's least, against the coercive fields along c of (111) HfO2 films with Ce, Y or Zr: 7.7 times as large on 5 values (mark 50%). This missed our marks. Films switch by nuclei and moving walls."], "members": [{"member": "n = 0 (Zr32O64)", "note": "Its rows are in step at its top.", "r²SCAN+rVV10": 42.2, "r²SCAN": 40.8, "PBEsol": 41.6, "LDA": 38.3, "HSE06": 40.9}, {"member": "n = 1 (Zr30SiCeO64)", "note": "Its rows are in step at its top. Its own record lists a doubt. In PET-MAD the free path passes through a structure 10 meV per formula unit below both polar states. The barrier that is given counts from the start, and the climb out of that structure is larger. On the free path HSE06 has only a point at the r²SCAN+rVV10 top, and is much lower there. Its own top may lie elsewhere on that path and be higher.", "r²SCAN+rVV10": 2.6, "r²SCAN": 1.3, "PBEsol": 5.2, "LDA": 7.1, "HSE06": 0.4}, {"member": "n = 2 (Zr28Si2Ce2O64)", "note": "No value, for a reason that its own record gives."}], "agreement": {"margin": 2.0, "all methods": {"on_each_member's_sign": {"agree": 1, "disagree": 0, "too_close_to_tell": 1}, "on_each_pair's_order": {"agree": 1, "disagree": 0}}, "r²SCAN against r²SCAN+rVV10": {"on_each_member's_sign": {"agree": 1, "disagree": 0, "too_close_to_tell": 1}, "on_each_pair's_order": {"agree": 1, "disagree": 0}, "mean_difference": -1.35, "mean_absolute_difference_as_percent_of_the_mean_size": 6.0, "mean_absolute_difference_in_changes_between_members_as_percent_of_their_mean_size": 0.3}, "PBEsol against r²SCAN+rVV10": {"on_each_member's_sign": {"agree": 2, "disagree": 0}, "on_each_pair's_order": {"agree": 1, "disagree": 0}, "mean_difference": 1.0, "mean_absolute_difference_as_percent_of_the_mean_size": 7.1, "mean_absolute_difference_in_changes_between_members_as_percent_of_their_mean_size": 8.1}, "LDA against r²SCAN+rVV10": {"on_each_member's_sign": {"agree": 2, "disagree": 0}, "on_each_pair's_order": {"agree": 1, "disagree": 0}, "mean_difference": 0.3, "mean_absolute_difference_as_percent_of_the_mean_size": 18.8, "mean_absolute_difference_in_changes_between_members_as_percent_of_their_mean_size": 21.2}, "HSE06 against r²SCAN+rVV10": {"on_each_member's_sign": {"agree": 1, "disagree": 0, "too_close_to_tell": 1}, "on_each_pair's_order": {"agree": 1, "disagree": 0}, "mean_difference": -1.75, "mean_absolute_difference_as_percent_of_the_mean_size": 7.8, "mean_absolute_difference_in_changes_between_members_as_percent_of_their_mean_size": 2.3}}}, {"quantity": "the polarisation that reverses by the tetragonal structure, in μC/cm²", "methods_and_checks": ["DFT, from structures that the learned potential PET-MAD proposed. Each semilocal functional has its own relaxations, and any other method is a single point on those of r²SCAN+rVV10. The nearest checks against measurements follow, for r²SCAN+rVV10. The polarisation by the tetragonal route, against spontaneous ones inferred from Y-doped HfO2 films: 12% off on 3 values (mark 20%). This met our marks. That polarisation, against √3 times the remanent one of (111) HfO2 films with Ce, Y or Zr: 2.1 times as large on 5 values (mark 20%); the changes are 46% off; 2 of 2 go the right way. This missed our marks. A remanent value counts only the part of a film that is polar and switches."], "members": [{"member": "n = 0 (Zr32O64)", "r²SCAN+rVV10": 53.7, "r²SCAN": 51.7, "PBEsol": 54.5, "LDA": 56.4}, {"member": "n = 1 (Zr30SiCeO64)", "note": "Its own record lists a doubt. In LDA, the reversed state of the route by the tetragonal structure relaxed to a structure nearer to the tetragonal phase.", "r²SCAN+rVV10": 40.9, "r²SCAN": 39.0, "PBEsol": 43.0}, {"member": "n = 2 (Zr28Si2Ce2O64)", "note": "No value, as the reversed state relaxed to a structure nearer to the tetragonal phase."}], "agreement": {"margin": 0.3, "all methods": {"on_each_member's_sign": {"agree": 2, "disagree": 0}, "on_each_pair's_order": {"agree": 1, "disagree": 0}}, "r²SCAN against r²SCAN+rVV10": {"on_each_member's_sign": {"agree": 2, "disagree": 0}, "on_each_pair's_order": {"agree": 1, "disagree": 0}, "mean_difference": -1.95, "mean_absolute_difference_as_percent_of_the_mean_size": 4.1, "mean_absolute_difference_in_changes_between_members_as_percent_of_their_mean_size": 0.8}, "PBEsol against r²SCAN+rVV10": {"on_each_member's_sign": {"agree": 2, "disagree": 0}, "on_each_pair's_order": {"agree": 1, "disagree": 0}, "mean_difference": 1.45, "mean_absolute_difference_as_percent_of_the_mean_size": 3.1, "mean_absolute_difference_in_changes_between_members_as_percent_of_their_mean_size": 10.2}}}, {"quantity": "the polarisation that reverses across the cation planes, in μC/cm²", "methods_and_checks": ["DFT, from structures that the learned potential PET-MAD proposed. Each semilocal functional has its own relaxations, and any other method is a single point on those of r²SCAN+rVV10. The nearest checks against measurements follow, for r²SCAN+rVV10. The polarisation by the tetragonal route, against spontaneous ones inferred from Y-doped HfO2 films: 12% off on 3 values (mark 20%). This met our marks. That polarisation, against √3 times the remanent one of (111) HfO2 films with Ce, Y or Zr: 2.1 times as large on 5 values (mark 20%); the changes are 46% off; 2 of 2 go the right way. This missed our marks. A remanent value counts only the part of a film that is polar and switches."], "members": [{"member": "n = 0 (Zr32O64)", "r²SCAN+rVV10": 66.5, "r²SCAN": 67.8, "PBEsol": 66.2, "LDA": 66.1}, {"member": "n = 1 (Zr30SiCeO64)", "r²SCAN+rVV10": 73.6, "r²SCAN": 75.4, "PBEsol": 73.0, "LDA": 72.6}, {"member": "n = 2 (Zr28Si2Ce2O64)", "note": "No value, as the reversed state relaxed to a structure nearer to the tetragonal phase."}], "agreement": {"margin": 0.3, "all methods": {"on_each_member's_sign": {"agree": 2, "disagree": 0}, "on_each_pair's_order": {"agree": 1, "disagree": 0}}, "r²SCAN against r²SCAN+rVV10": {"on_each_member's_sign": {"agree": 2, "disagree": 0}, "on_each_pair's_order": {"agree": 1, "disagree": 0}, "mean_difference": 1.55, "mean_absolute_difference_as_percent_of_the_mean_size": 2.2, "mean_absolute_difference_in_changes_between_members_as_percent_of_their_mean_size": 7.0}, "PBEsol against r²SCAN+rVV10": {"on_each_member's_sign": {"agree": 2, "disagree": 0}, "on_each_pair's_order": {"agree": 1, "disagree": 0}, "mean_difference": -0.45, "mean_absolute_difference_as_percent_of_the_mean_size": 0.6, "mean_absolute_difference_in_changes_between_members_as_percent_of_their_mean_size": 4.2}, "LDA against r²SCAN+rVV10": {"on_each_member's_sign": {"agree": 2, "disagree": 0}, "on_each_pair's_order": {"agree": 1, "disagree": 0}, "mean_difference": -0.7, "mean_absolute_difference_as_percent_of_the_mean_size": 1.0, "mean_absolute_difference_in_changes_between_members_as_percent_of_their_mean_size": 8.5}}}]}